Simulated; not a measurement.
{"formula": "Y2WO3(SeO3)3", "space_group": "P-1", "property": "spin–orbit splittings at the band edges", "method": {"name": "r²SCAN with spin–orbit coupling", "program": "dft", "known_error": "In our tests on 11 semiconductors with no atom heavier than tellurium, r²SCAN's split-off energies were typically 5% under the measured ones (in Carrier and Wei, arXiv:cond-mat/0403409), while its gaps are usually too narrow, and its spin splittings have had only one test against measurement (Sakano et al., arXiv:1205.3005)."}, "notes": ["The bands, and so the gap, were made self-consistent with spin–orbit coupling, with no atom moved.", "The crystal has an inversion, which with time reversal keeps every level twofold, so no band's spins are split.", "Coordinates of k are in the reciprocal axes of the conventional cell.", "The remaining notes are on the crystal's structure and ground state.", "In a wide-gap oxide of Ti, V, Nb, Ta, Mo or W, the gap in r²SCAN is typically 0 to 15% below the measured edge of absorption, by our tests."], "structure": {"cell": {"a": 6.518, "b": 7.101, "c": 10.737, "alpha": 84.99, "beta": 73.38, "gamma": 86.36}, "sites": [["Y", "2i", 0.2062, 0.1824, 0.1668], ["Y", "2i", 0.2681, 0.3615, 0.4918], ["W", "2i", 0.2765, 0.1043, 0.7929], ["Se", "2i", 0.2025, 0.6603, 0.2167], ["Se", "2i", 0.2105, 0.8588, 0.5071], ["Se", "2i", 0.3416, 0.6346, 0.8574], ["O", "2i", 0.0412, 0.1918, 0.3927], ["O", "2i", 0.0571, 0.8728, 0.1965], ["O", "2i", 0.0818, 0.6007, 0.3819], ["O", "2i", 0.1006, 0.4998, 0.1485], ["O", "2i", 0.1773, 0.8286, 0.8196], ["O", "2i", 0.2144, 0.1648, 0.9552], ["O", "2i", 0.2807, 0.0372, 0.5849], ["O", "2i", 0.3079, 0.3256, 0.7001], ["O", "2i", 0.3572, 0.6624, 0.5414], ["O", "2i", 0.4275, 0.3483, 0.2703], ["O", "2i", 0.4473, 0.7258, 0.9626], ["O", "2i", 0.452, 0.9778, 0.2328]], "relaxed_in": "r²SCAN", "starting_structure": "a guess, made by putting other elements into another crystal's structure, and relaxing or resizing it with learned potentials"}, "values": {"r²SCAN_gap_without_the_coupling_eV": 3.77, "r²SCAN_gap_with_the_coupling_eV": 3.73, "valence_top_at": "zone-boundary point k = (0, 0.5, 0.5)", "conduction_bottom_at": "near k = (0.42, −0.29, 0)", "valence_spin_splitting_meV": 0, "valence_spin_splitting_coefficient_α_eV_Å": 0, "conduction_spin_splitting_meV": 0, "conduction_spin_splitting_coefficient_α_eV_Å": 0}, "ground_state": {"method": "r²SCAN", "program": "dft", "energy_above_hull_meV_per_atom": 0, "magnetic_order": "none"}, "notes_on_the_results": {"notes": ["Without the coupling, neither edge is a threefold level that lies clear of the other bands, so no split-off energy is given."]}, "run_times": {"this_property": ["r²SCAN+SOC single point with band energies (36 atoms, 24 k-points, with a search for the band edges over many further k-points): 41 s on 16 vCPUs (AMD EPYC)."]}}